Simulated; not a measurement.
{"formula": "YScPdCu", "space_group": "Amm2", "property": "relaxed structure and formation energy", "method": {"name": "r²SCAN", "program": "dft", "known_error": "On alloys and other crystals with few anions or none in our tests, it missed measured formation enthalpies by 0.05 eV per atom and volumes by 1.5% on average. Its competing phases and elements may have used any of our builds. Put on one zero, their energies agreed within 0.13 meV per atom in nine of ten, but about one magnetic run in fifty ended in another state."}, "notes": ["A learned potential took the relaxation's first steps, and DFT finished it. No distortion of lower symmetry was looked for, except any that an order of spins or orbitals brings, so the crystal may be unstable against one.", "The hull is built from a list of measured and predicted phases of these elements, in the same method. Most of those were relaxed by a learned potential and then loosely by DFT, which in a few left the potential's cell as it was.", "In our tests the cohesive energies of 22 transition metals missed by 0.4 eV per atom on average, and a compound carries its elements' errors in proportion.", "The states at the Fermi level are averaged over about 0.1 eV.", "Our list of phases has no other structure of this formula, so none was compared."], "structure": {"cell": {"a": 4.409, "b": 3.582, "c": 10.186}, "sites": [["Y", "2a", 0, 0, 0], ["Sc", "2b", 0.5, 0, 0.2787], ["Pd", "2a", 0, 0, 0.7232], ["Cu", "2b", 0.5, 0, 0.5669]], "relaxed_in": "r²SCAN", "before_relaxation": {"source": "a calculated one from the Alexandria database", "space_group": "Amm2", "cell": {"a": 4.439, "b": 3.577, "c": 10.304}, "sites": [["Y", "2a", 0, 0, 0], ["Sc", "2b", 0.5, 0, 0.2799], ["Pd", "2a", 0, 0, 0.724], ["Cu", "2b", 0.5, 0, 0.5662]]}}, "values": {"formation_energy_eV_per_atom": -0.549, "energy_above_hull_meV_per_atom": 46, "cohesive_energy_eV_per_atom": 4.58, "band_gap_eV": 0.0, "states_at_fermi_level_per_eV_per_atom": 0.62, "unenhanced_sommerfeld_coefficient_mJ_per_K2_per_mol_of_atoms": 1.47, "density_g_per_cm3": 6.27, "volume_Å3_per_atom": 20.11, "magnetic_order": "none", "dimensions_of_bonding": 3, "is_polar": true, "nearest_neighbours_Å": {"Pd–Cu": 2.72, "Sc–Cu": 2.8, "Y–Pd": 2.82}, "neighbours": {"Y": "3 Pd (1 at 2.82 and 2 at 2.89 Å), 4 Cu at 2.92 Å, 2 Y at 3.58 Å and 6 Sc (2 at 3.59 and 4 at 3.63 Å)", "Sc": "3 Cu (2 at 2.80 and 1 at 2.94 Å), 4 Pd at 2.90 Å, 2 Sc at 3.58 Å and 6 Y (2 at 3.59 and 4 at 3.63 Å)", "Pd": "2 Cu at 2.72 Å, 3 Y (1 at 2.82 and 2 at 2.89 Å) and 4 Sc at 2.90 Å", "Cu": "2 Pd at 2.72 Å, 3 Sc (2 at 2.80 and 1 at 2.94 Å) and 4 Y at 2.92 Å"}, "shortest_distances_of_other_pairs_Å": {"Pd–Pd": 3.58, "Cu–Cu": 3.58}, "lowest_mixture_of_other_formulas": [{"formula": "ScCu", "space_group": "Pm-3m", "share_of_atoms": 0.5, "formation_energy_eV_per_atom": -0.27, "structure_is_from": "the Materials Project"}, {"formula": "YPd", "space_group": "Cmcm", "share_of_atoms": 0.5, "formation_energy_eV_per_atom": -0.921, "structure_is_from": "the Materials Project"}], "energy_above_that_mixture_meV_per_atom": 46}, "notes_on_the_results": {"notes": ["The formation energy is relative to hcp Y (ferromagnetic in r²SCAN, unlike the real metal; the moments lower that metal by about 40 meV per Y atom), hcp Sc (ferromagnetic in r²SCAN, unlike the real metal; the moments lower that metal by about 40 meV per Sc atom), fcc Pd (ferromagnetic in r²SCAN, unlike the real metal; the moments lower that metal by about 10 meV per Pd atom) and fcc Cu.", "No lower state came from starting with parallel or opposed spins."]}, "run_times": {"relaxation_and_ground_state": ["The learned potential PET-MAD, first guess at the structure, which DFT may not use (4 atoms): 14 s on 4 vCPUs (AMD EPYC).", "r²SCAN single point, 11 runs: from 8 s (4 atoms, 384 k-points, light settings) to 34 s (8 atoms, 192 k-points, spin-polarised, light settings) on 4 vCPUs (AMD EPYC), summing to 3.6 min.", "r²SCAN relaxation (4 atoms, 480 k-points, 6 steps): 22 s on 4 vCPUs (AMD EPYC).", "r²SCAN relaxation (4 atoms, 2,646 k-points, 6 steps): 26 s on 16 vCPUs (AMD EPYC).", "r²SCAN single point with band energies (4 atoms, 576 k-points, bands at 446 k-points): 26 s on 4 vCPUs (AMD EPYC).", "Together these used 25 vCPU-minutes."]}}